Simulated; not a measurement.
{"molecule": "Cu(nacnac)(N2)", "what": "The cross section and rate for the ionisation of (N,N'-dimethyl-2,4-pentanediiminato)(dinitrogen)copper by electrons, with its polarisability, in the gas", "formula": "C7H13CuN4", "ligands": {"nacnac": "N,N'-dimethyl-2,4-pentanediiminato", "N2": "dinitrogen"}, "about": "Each species is calculated as one molecule in vacuum, in its lowest form found. Molecules are chosen to fill series, and some have never been made.", "series": ["The ions of Cu(N2)X, in the gas", "The ions of Cu(nacnac)L (L neutral), in the gas"], "method": {"structure": "The lowest form found of the neutral, a singlet, from starts that the learned potential OrbMol-v2 proposed. It was relaxed in ωB97X-D3(BJ), in PySCF.", "cross_section": "The binary-encounter-Bethe (BEB) model of Kim and Rudd (Phys. Rev. A 50, 3954), a formula with no fitted constant, on the binding and kinetic energies of Hartree–Fock orbitals from PySCF 2.15.1. Those are in def2-TZVP. The level with the largest share (99%) of the orbital that ωB97X-D3(BJ)'s ion lacks is moved to ωB97M-V's vertical ionisation energy, as is any that lies above that, and the others keep Hartree–Fock's energies, which are often too deep. The rates depend strongly on those levels, so they're rougher than the peak. It's the total over all the ions that a collision gives, but leaves out excitation followed by autoionisation. Orbitals of like energies are listed together. Atoms beyond Ne have that basis uncontracted, and SBKJC core potentials, after Huo and Kim (Chem. Phys. Lett. 319, 576). Ionisation from those cores is left out.", "on_G₀W₀'s_levels": "The same sum, on ωB97X-D3(BJ)'s orbitals in that basis, with their binding energies from PySCF's G₀W₀ (density-fitted, by analytic continuation), and with no level moved. Each estimates a band of the photoelectron spectrum, without spin–orbit coupling, though beyond about 20 eV a real band often breaks up into satellites. Levels that DFT puts deeper than 40 eV only keep DFT's energies, and are marked so. A level's make-up is Löwdin's, in the free atoms' orbitals.", "dipole_and_polarisability": "ωB97M-V without its VV10 term, in PySCF, with all electrons in x2c-TZVPPall and diffuse functions. The polarisability is the electronic part alone, from the dipole in small static fields."}, "checks_against_measurements": ["On 1 measured peak cross section of a transition metal's compound, BEB on Hartree–Fock's levels is off by 0.30 Å² (2.0%), but that is too few to judge. BEB on G₀W₀'s levels is off by 9.7%.", "The rates, and the cross sections away from the peak, aren't checked.", "On 23 measured first photoelectron bands of transition metals' compounds (mostly closed shells), G₀W₀ is off by a mean of 0.25 eV (2.6%) and at most 0.7 eV, which passes the limit of 5% that was set beforehand. Their deeper levels aren't checked.", "On 16 measured polarisabilities (of hydrides, halides, three metallocenes and OsO4), ωB97M-V is off by a mean of 0.31 Å³ (3.6%), which passes the limit of 6% that was set beforehand, as do its trends. It had no case like this one, so this counts as unchecked."], "doubts": ["Some of these results are doubtful; see the notes after them."], "vertical_ionisation_energy_eV": {"ωB97M-V": 6.61, "PBE0-D3(BJ)": 6.59, "r²SCAN-D4": 6.64, "B2GP-PLYP-D3(BJ)": 6.84}, "Hartree–Fock_orbitals_[binding_eV,kinetic_eV,electrons]": [[6.9, 37.8, 2, "moved to the ionisation energy"], [9.1, 122.5, 2], [10.1, 64.4, 2], [11.1, 125.1, 2], [11.7, 90.1, 2], [12.0, 237.6, 2], [12.7, 130.1, 2], [12.8, 185.1, 2], [12.9, 225.2, 2], [13.0, 163.2, 2], [13.5, 38.0, 2], [13.8, 61.4, 2], [14.6, 28.7, 6], [14.6, 36.2, 2], [15.3, 33.0, 2], [15.8, 46.0, 2], [16.3, 26.4, 4], [17.0, 33.2, 2], [17.6, 37.2, 2], [17.9, 47.4, 4], [18.5, 44.9, 2], [18.9, 58.2, 2], [20.3, 42.0, 2], [23.1, 64.5, 2], [23.8, 40.5, 2], [24.7, 39.2, 2], [25.4, 36.1, 2], [26.8, 38.6, 2], [27.9, 40.6, 2], [32.6, 48.4, 4], [41.0, 69.6, 2], [91.2, 137.3, 6], [139.9, 72.1, 2], [305.6, 435.9, 14], [425.0, 602.0, 8]], "BEB_cross_section_Å²": {"8 eV": 0.442, "10 eV": 1.11, "12 eV": 1.94, "15 eV": 3.66, "20 eV": 8.32, "30 eV": 16.2, "50 eV": 23.6, "70 eV": 25.8, "100 eV": 25.9, "200 eV": 21.8, "500 eV": 13.6, "1000 eV": 8.49}, "its_peak": {"eV": 86, "Å²": 26.1}, "BEB_rate_coefficient_for_Maxwellian_electrons_m³_per_s": {"kT = 2 eV": {"value": 1.4e-15, "with_the_methods'_highest_and_lowest_ionisation_energies": [1.2e-15, 1.4e-15]}, "kT = 3 eV": {"value": 6.9e-15, "with_the_methods'_highest_and_lowest_ionisation_energies": [6.4e-15, 7e-15]}, "kT = 5 eV": {"value": 3.5e-14, "with_the_methods'_highest_and_lowest_ionisation_energies": [3.4e-14, 3.5e-14]}, "kT = 10 eV": {"value": 1.7e-13, "with_the_methods'_highest_and_lowest_ionisation_energies": [1.7e-13, 1.7e-13]}}, "on_G₀W₀'s_levels": {"G₀W₀_levels_[binding_eV,kinetic_eV,electrons,make-up]": [[6.8, 43.4, 2, "46% N 2p, 44% C 2p"], [7.4, 150.3, 2, "42% Cu 3d, 37% N 2p"], [8.5, 222.3, 2, "77% Cu 3d"], [8.7, 153.4, 2, "48% Cu 3d, 23% N 2p"], [8.9, 234.2, 2, "87% Cu 3d"], [9.1, 226.7, 2, "85% Cu 3d"], [10.1, 142.2, 2, "50% Cu 3d, 25% N 2p"], [10.6, 120.2, 2, "39% Cu 3d, 38% C 2p"], [11.1, 83.7, 2, "36% N 2p, 24% C 2p"], [11.2, 49.2, 2, "51% C 2p, 22% N 2p"], [12.4, 37.7, 2, "56% C 2p, 29% H 1s"], [12.5, 48.6, 2, "56% C 2p, 23% H 1s"], [13.6, 33.5, 2, "55% C 2p, 33% H 1s"], [13.7, 28.8, 6, "60% C 2p, 35% H 1s"], [14.2, 33.2, 2, "59% C 2p, 29% H 1s"], [14.4, 43.3, 2, "51% C 2p, 30% N 2p"], [15.0, 26.2, 4, "57% C 2p, 24% H 1s"], [15.5, 36.5, 2, "51% C 2p, 25% N 2p"], [15.9, 36.0, 2, "53% C 2p, 25% N 2p"], [16.2, 56.6, 2, "53% N 2p, 27% N 2s"], [16.7, 40.8, 2, "37% C 2p, 26% N 2p"], [16.8, 47.8, 4, "94% N 2p"], [18.0, 42.5, 2, "49% C 2p, 22% C 2s"], [20.0, 64.1, 2, "47% N 2s, 45% N 2p"], [20.8, 41.5, 2, "39% C 2s, 25% H 1s"], [21.8, 40.6, 2, "38% C 2s, 29% H 1s"], [22.3, 36.9, 2, "41% C 2s, 27% H 1s"], [23.3, 39.6, 2, "50% C 2s, 22% H 1s"], [23.9, 41.4, 2, "53% C 2s"], [27.5, 49.3, 4, "40% N 2s, 33% C 2s"], [35.1, 70.8, 2, "68% N 2s, 28% N 2p"], [78.5, 137.2, 6, "100% Cu 3p", "DFT's"], [122.3, 72.0, 2, "99% Cu 3s", "DFT's"], [279.7, 435.5, 14, "99% C 1s", "DFT's"], [393.6, 601.3, 8, "100% N 1s", "DFT's"]], "BEB_cross_section_Å²": {"8 eV": 0.386, "10 eV": 1.29, "12 eV": 2.5, "15 eV": 5.08, "20 eV": 11.1, "30 eV": 20.4, "50 eV": 28.5, "70 eV": 30.7, "100 eV": 30.6, "200 eV": 25.5, "500 eV": 15.8, "1000 eV": 9.87}, "its_peak": {"eV": 82, "Å²": 30.9}, "BEB_rate_coefficient_for_Maxwellian_electrons_m³_per_s": {"kT = 2 eV": 1.6e-15, "kT = 3 eV": 8.8e-15, "kT = 5 eV": 4.5e-14, "kT = 10 eV": 2.1e-13}, "agreement": "Its first level, at 6.75 eV, is 2% above ωB97M-V's vertical ionisation energy. Its peak is 18% above that on Hartree–Fock's levels, and its rate at kT = 3 eV is 27% above theirs."}, "in_ωB97M-V": {"dipole_moment_D": 0.62, "mean_polarisability_Å³": 22.6}, "atoms_in_ωB97X-D3(BJ)_Å": "Cu 0.000 0.000 0.000; C -1.898 3.735 -0.678; C -1.061 2.599 -0.119; N -1.075 1.427 -0.733; C -1.896 1.270 -1.926; C -0.312 2.895 1.043; C 0.557 2.080 1.806; C 1.201 2.740 3.011; N 0.834 0.813 1.541; C 1.750 0.098 2.418; H -1.792 4.644 -0.073; H -2.964 3.460 -0.706; H -1.599 3.971 -1.712; H -1.598 1.955 -2.739; H -1.792 0.244 -2.306; H -2.970 1.440 -1.727; H -0.422 3.916 1.411; H 0.936 2.207 3.938; H 0.883 3.785 3.110; H 2.299 2.717 2.929; H 1.384 0.042 3.459; H 1.868 -0.933 2.056; H 2.755 0.555 2.445; N 0.191 -1.757 -0.635; N 0.302 -2.782 -1.007", "notes_on_the_results": {"doubts": ["In the reference determinant of B2GP-PLYP-D3(BJ), Cu(nacnac)(N2)⁺ at the neutral's structure is a mixture of spins (⟨S²⟩ is 0.94, against 0.75 for a pure doublet), which makes B2GP-PLYP-D3(BJ) less sure."]}, "run_times": ["ωB97X-D3(BJ) relaxations of a neutral species, with its vibrations, and its single points in four functionals and with spin–orbit coupling, and its ions at that structure, its Hartree–Fock orbitals and its dipole in small fields, in PySCF (25 atoms): 2,081 s on 16 vCPUs (AMD EPYC).", "ωB97X-D3(BJ) single points of a neutral and its cation, with the neutral's Hartree–Fock orbitals and G0W0 levels, in PySCF (25 atoms): 596 s on 16 vCPUs (AMD EPYC)."]}